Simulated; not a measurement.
{"formula": "Ba2RhN2", "space_group": "I4/mmm", "property": "electric field gradients and quadrupole couplings", "method": {"name": "r²SCAN", "program": "dft", "known_error": "In our tests on 74 crystals, none a known magnet or with a U, 83 quadrupole couplings lay typically 10% from the measured ones, but small ones can be far off, and in four salts with nearly degenerate d orbitals Fe's Mössbauer splittings were mostly 1.6 to 3 times too large."}, "notes": ["The gradients are for atoms at rest. Vzz is the tensor's principal value of largest size. A coupling is the size of eQVzz/h, for the isotope's tabulated quadrupole moment Q (Stone, IAEA, INDC(NDS)-0833, 2021).", "The gradients are those of the magnetic state, whose order, uneven filling of the orbitals or slight distortion can give a site a gradient or an asymmetry that the structure's symmetry forbids. Where it makes a site's atoms differ, the largest is given. An NQR line leaves out the hyperfine field of that order, which would split it.", "The remaining notes are on the crystal's structure and ground state.", "r²SCAN can give a metal moments that are too large, or that the real one lacks, and can choose the wrong order."], "caution": "Some of these results are doubtful; see the notes after them.", "structure": {"cell": {"a": 4.138, "c": 13.09}, "sites": [["Ba", "4e", 0, 0, 0.3574], ["Rh", "2a", 0, 0, 0], ["N", "4e", 0, 0, 0.1409]], "relaxed_in": "r²SCAN", "starting_structure": "a guess, made by putting other elements into a structure that a learned potential had relaxed, and scaling its cell"}, "values": {"sites": {"Ba": {"Vzz_1e21_V_per_m2": 7.56, "asymmetry": 0.02, "isotope": "137Ba", "quadrupole_coupling_size_MHz": 43.2, "highest_NQR_line_MHz": 21.6}, "Rh": {"Vzz_1e21_V_per_m2": -20.0, "asymmetry": 0.24}, "N": {"Vzz_1e21_V_per_m2": -5.7, "asymmetry": 0.26, "Vzz_axis": "along c (towards a neighbouring Rh)", "isotope": "14N", "quadrupole_coupling_size_MHz": 2.82, "highest_NQR_line_MHz": 2.29}}}, "ground_state": {"method": "r²SCAN", "program": "dft", "energy_above_hull_meV_per_atom": 101, "magnetic_order": "ferromagnetic"}, "notes_on_the_results": {"notes": ["By Löwdin's projections, N's p orbital along the axis of Vzz holds 1.50 electrons, and the two across it 1.28 each on average. These counts move charge from anions to cations, so they compare only between sites with like neighbours, and to about 0.03 electron. In our tests such counts followed large changes of a gradient, but not always those of about 10%.", "At Ba and Rh, a coarser mesh of k-points may change the gradient by up to a quarter, or by 0.04 × 10²¹ V/m² where it is small.", "The remaining notes are on the crystal's structure and ground state.", "A distortion to a lower symmetry strains the crystal by up to 0.4%, which is averaged out in the structure that is given.", "The ground state leaves out spin–orbit coupling, which is strong on Rh, and can change or remove the moments, and with them the order and any gap."]}, "run_times": {"this_property": ["r²SCAN single point with electric field gradients, 2 runs (5 atoms, spin-polarised): 20 s (1,728 k-points) and 46 s (3,840 k-points) on 16 vCPUs (AMD EPYC).", "r²SCAN single point (5 atoms, 768 k-points, spin-polarised): 54 s on 4 vCPUs (AMD EPYC).", "Together these used 21 vCPU-minutes."]}}